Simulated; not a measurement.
{"material": "amorphous SiO₂/largely crystalline HfO₂ with an oxide layer of 50% Na and 50% Ti", "family": "dipole layers between amorphous silica and largely crystalline hafnia", "design": {"dopant": "Ti", "codopant": "Na", "share": 50}, "added_cations_1e14_per_cm2": {"Na": 3.63, "Ti": 3.63}, "method": "Learned potentials made this structure. NEP89 quenched the two films, and PET-MAD relaxed them, and then, with every mass set to 25 u, melted the middle of the stack at 5000 K, held it at 3200 K for 4.5 ps, cooled it to 1400 K in 9 ps and then to 100 K, and relaxed it. r²SCAN at 500 eV (PAW, Γ point, dipole correction) then relaxed it for up to 12 steps, towards 0.12 eV/Å. Atoms tagged 0 stayed where the potentials put them, and those tagged 2 moved as one body. The undoped stacks' and crystalline oxides' values were calculated beforehand in the DFT code, with the same PAW files. A threshold shift is the vacuum step of a blank, which is the same stack with a layer of HfO₂, less this stack's.", "check_against_measurements": "This method missed its check: for six elements, differences between mean shifts were 0.32 V off, where 0.25 was allowed and predicting no change gives 0.44. That supports a large change's direction, and not its size. The other quantities are unchecked. No measured shift was compared for Na. Measured with Ti alone, in other stacks: about +0.25 V for 1 nm of its oxide (Maeng et al., Applied Physics Letters 96, 082905, 2010).", "limits": "There is no silicon channel, gate metal or fixed charge, and the layer was put at the interface by hand. The potentials have no explicit long-range electrostatics. PET-MAD's energies favour large dipoles more than r²SCAN's do, so it probably exaggerates differences between layers. The slab's free faces can set its gap. The melt's height is fixed by an assumed volume for each oxide, which the added thickness mostly repeats.", "note": "This is one small glass. Its step scatters from glass to glass by 0.6 to 1.2 V, depending on the layer, so only the mean of many is a prediction. A state's shares are as the DFT code divides it among the atoms, and another division would give other shares.", "zero_of_the_shifts": "The blank only adds HfO₂ to HfO₂, which should shift nothing, yet its vacuum step lies 0.26 ± 0.05 V from that of the stack with no layer, for an unknown cause. So the zero of these shifts is unsure by about that much, and those from the blank were mostly more negative than the measured ones.", "threshold_shift_of_all_cells_V": {"mean": -0.97, "standard_error": 0.075, "cells": 127, "mean_from_the_stack_with_no_layer": -0.704}, "r2SCAN": {"vacuum_step_hafnia_less_silica_eV": -0.361, "slab_gap_eV": 2.738, "highest_filled_state_shares": {"O": 0.93, "Si": 0.06, "Hf": 0.0, "Na": 0.01, "Ti": 0.0}, "lowest_empty_state_shares": {"O": 0.22, "Si": 0.01, "Hf": 0.01, "Na": 0.0, "Ti": 0.75}, "threshold_shift_V": -0.729, "largest_force_left_eV_per_angstrom": 0.093, "dopants": {"Na": {"effective_coordination_number": 4.47, "oxygen_bond_angstrom": 2.38, "share_of_its_oxygens_on_Si": 0.75, "share_of_its_oxygens_on_Hf": 0.4}, "Ti": {"effective_coordination_number": 4.11, "oxygen_bond_angstrom": 1.878, "share_of_its_oxygens_on_Si": 0.32, "share_of_its_oxygens_on_Hf": 0.74}}, "Si_O_Si_bridges": 41, "oxygens_on_one_Si": 14, "O_O_bonds": 0}, "structure_from_the_learned_potentials": {"cell_angstrom": [10.5, 10.5, 29.0], "elements": "O O O Si O O Si Si O O O O O O Si O O Si Si O O O Si O O Si Si Si Si O O O Si Si O O O O O O O O O Si O Si O O O O O O Si Si Si O Si O Si O Si O O Si O Si Si O O O O O O O Hf Hf O O O Hf O O O Hf O Hf Hf O O O O Hf O Hf O O Hf O Hf O Hf O O Hf O Hf O O O O O O Hf O O O O Hf Hf Hf O O O O O Hf O Hf O O O Hf Hf Hf O O Hf O Hf O O O O O Na O O O O Ti Na O O O O Na Ti Ti O O Na Ti", "tags": "010101000100110001111001111100000010100001110011001100111000000011110011212111122111122221111111211112222122122221112211222111121211211221221121111111111111111111", "positions_angstrom": [[1.491, 1.993, 8.974], [2.264, 4.317, 10.348], [9.067, 2.102, 5.468], [4.551, 9.292, 11.937], [9.126, 8.83, 7.626], [1.225, 6.117, 12.057], [10.117, 4.784, 8.35], [3.852, 3.66, 6.637], [1.049, 8.034, 7.693], [4.135, 8.487, 10.595], [8.272, 7.332, 5.626], [5.706, 0.946, 8.195], [10.397, 5.141, 9.905], [0.234, 10.257, 8.908], [5.2, 6.271, 7.252], [8.322, 10.027, 5.431], [3.523, 3.583, 8.197], [0.617, 0.978, 9.844], [1.388, 5.674, 10.503], [8.014, 5.071, 12.82], [9.181, 7.544, 16.141], [2.605, 4.09, 5.725], [10.39, 8.672, 8.628], [1.449, 0.411, 11.111], [5.904, 10.169, 11.709], [8.532, 1.642, 11.333], [8.772, 9.123, 16.365], [8.031, 3.71, 13.759], [1.323, 4.971, 6.099], [8.034, 4.657, 5.822], [4.728, 7.453, 6.246], [4.507, 6.543, 8.699], [7.152, 0.854, 8.946], [3.943, 8.838, 6.542], [2.204, 6.913, 9.785], [4.949, 4.838, 6.547], [10.02, 7.975, 9.98], [9.481, 3.463, 7.646], [6.614, 1.457, 5.749], [8.233, 0.871, 7.727], [0.058, 4.29, 5.36], [7.306, 9.824, 9.59], [2.17, 2.145, 13.074], [3.532, 7.719, 9.302], [1.112, 4.947, 7.728], [1.286, 8.006, 6.08], [9.896, 1.839, 10.514], [3.448, 2.027, 10.629], [4.82, 10.1, 6.115], [6.773, 6.34, 7.513], [8.294, 2.5, 12.656], [7.472, 8.021, 11.626], [9.26, 3.594, 6.029], [5.319, 1.043, 6.605], [2.717, 2.993, 9.512], [4.834, 8.313, 13.16], [2.653, 1.266, 11.903], [9.29, 6.03, 7.71], [9.034, 8.709, 6.001], [0.013, 8.662, 5.352], [8.076, 6.075, 6.629], [2.578, 8.879, 5.691], [1.52, 6.485, 5.602], [8.101, 0.973, 6.104], [7.605, 9.559, 15.312], [0.853, 7.034, 13.371], [7.311, 9.581, 11.204], [6.605, 3.372, 14.497], [3.565, 8.89, 8.121], [4.25, 2.17, 6.209], [3.477, 10.403, 12.481], [7.372, 1.869, 10.183], [6.852, 5.331, 22.942], [9.895, 7.387, 19.28], [4.14, 5.568, 23.042], [2.466, 3.417, 17.86], [2.108, 6.906, 19.989], [7.555, 4.268, 16.782], [0.999, 6.189, 14.716], [4.256, 1.665, 23.081], [8.164, 0.216, 23.084], [9.597, 5.454, 17.411], [5.976, 1.764, 17.285], [6.092, 8.736, 18.662], [4.821, 10.431, 15.074], [6.921, 7.258, 22.255], [1.358, 3.524, 21.472], [5.218, 7.281, 23.475], [10.438, 3.448, 23.061], [2.631, 1.298, 18.167], [4.393, 3.86, 18.417], [2.792, 8.463, 19.055], [10.128, 9.968, 16.253], [8.918, 5.299, 19.355], [8.143, 1.477, 20.768], [5.491, 5.524, 16.851], [9.514, 9.038, 22.877], [4.638, 7.359, 19.148], [0.8, 0.531, 17.493], [6.207, 7.954, 16.817], [7.918, 1.53, 18.696], [7.98, 8.016, 23.648], [8.267, 6.141, 21.111], [9.13, 5.068, 22.635], [5.647, 1.914, 21.648], [4.122, 0.809, 16.829], [2.67, 2.074, 22.0], [4.85, 5.355, 21.227], [6.62, 0.028, 19.472], [2.286, 4.98, 22.478], [2.934, 10.457, 23.241], [8.439, 8.972, 21.166], [6.342, 3.836, 21.493], [9.043, 3.316, 18.76], [3.249, 9.473, 20.889], [1.867, 3.816, 19.635], [10.213, 6.728, 23.121], [4.129, 8.895, 22.711], [5.719, 8.607, 15.01], [5.326, 5.497, 18.918], [4.587, 3.615, 23.556], [5.448, 10.476, 23.201], [7.975, 3.255, 22.54], [0.625, 2.512, 16.973], [8.523, 1.797, 16.715], [7.536, 6.274, 16.627], [3.761, 2.749, 16.107], [9.341, 1.76, 22.418], [9.262, 3.75, 14.823], [0.162, 0.31, 23.029], [7.253, 6.537, 18.651], [5.629, 3.55, 16.345], [6.784, 0.075, 21.576], [0.694, 6.584, 16.668], [6.883, 4.26, 19.684], [2.833, 7.308, 22.937], [1.643, 0.178, 21.508], [4.417, 9.664, 18.052], [1.25, 6.785, 21.73], [5.754, 8.729, 21.308], [0.346, 1.742, 20.991], [10.381, 5.039, 20.962], [0.792, 8.754, 21.844], [1.046, 9.766, 19.404], [0.057, 9.23, 11.813], [9.745, 7.414, 13.17], [7.057, 6.931, 14.541], [1.622, 8.468, 13.493], [3.708, 8.158, 15.438], [9.613, 9.079, 19.482], [7.963, 7.322, 9.397], [1.689, 8.078, 17.428], [9.607, 0.489, 18.729], [8.484, 0.049, 11.813], [2.305, 0.019, 15.913], [7.235, 1.138, 14.866], [2.943, 9.424, 14.57], [8.046, 6.856, 13.023], [1.859, 5.059, 16.968], [8.228, 9.094, 17.975], [1.678, 3.658, 14.543], [9.342, 3.346, 16.746]]}, "structure_after_r2SCAN": {"cell_angstrom": [10.5, 10.5, 29.0], "elements": "O O O Si O O Si Si O O O O O O Si O O Si Si O O O Si O O Si Si Si Si O O O Si Si O O O O O O O O O Si O Si O O O O O O Si Si Si O Si O Si O Si O O Si O Si Si O O O O O O O Hf Hf O O O Hf O O O Hf O Hf Hf O O O O Hf O Hf O O Hf O Hf O Hf O O Hf O Hf O O O O O O Hf O O O O Hf Hf Hf O O O O O Hf O Hf O O O Hf Hf Hf O O Hf O Hf O O O O O Na O O O O Ti Na O O O O Na Ti Ti O O Na Ti", "tags": "010101000100110001111001111100000010100001110011001100111000000011110011212111122111122221111111211112222122122221112211222111121211211221221121111111111111111111", "positions_angstrom": [[1.491, 1.993, 8.974], [2.283, 4.288, 10.325], [9.067, 2.102, 5.468], [4.536, 9.281, 11.898], [9.126, 8.83, 7.626], [1.232, 6.01, 12.03], [10.117, 4.784, 8.35], [3.852, 3.66, 6.637], [1.049, 8.034, 7.693], [4.141, 8.526, 10.534], [8.272, 7.332, 5.626], [5.706, 0.946, 8.195], [10.4, 5.119, 9.899], [0.255, 10.253, 8.862], [5.2, 6.271, 7.252], [8.322, 10.027, 5.431], [3.523, 3.583, 8.197], [0.631, 0.953, 9.824], [1.402, 5.634, 10.477], [7.969, 4.928, 12.612], [9.112, 7.304, 15.971], [2.605, 4.09, 5.725], [10.39, 8.672, 8.628], [1.467, 0.378, 11.076], [5.927, 10.114, 11.752], [8.549, 1.559, 11.308], [8.724, 8.892, 16.166], [7.969, 3.628, 13.646], [1.323, 4.971, 6.099], [8.034, 4.657, 5.822], [4.728, 7.453, 6.246], [4.507, 6.543, 8.699], [7.152, 0.854, 8.946], [3.943, 8.838, 6.542], [2.207, 6.893, 9.78], [4.949, 4.838, 6.547], [10.02, 7.98, 9.979], [9.481, 3.463, 7.646], [6.614, 1.457, 5.749], [8.233, 0.871, 7.727], [0.058, 4.29, 5.36], [7.262, 9.812, 9.563], [2.177, 2.194, 12.968], [3.523, 7.714, 9.291], [1.112, 4.947, 7.728], [1.286, 8.006, 6.08], [9.9, 1.793, 10.486], [3.486, 1.983, 10.577], [4.82, 10.1, 6.115], [6.773, 6.34, 7.513], [8.324, 2.361, 12.655], [7.423, 7.939, 11.526], [9.26, 3.594, 6.029], [5.319, 1.043, 6.605], [2.73, 2.967, 9.502], [4.713, 8.211, 13.055], [2.666, 1.249, 11.856], [9.29, 6.03, 7.71], [9.034, 8.709, 6.001], [0.013, 8.662, 5.352], [8.076, 6.075, 6.629], [2.578, 8.879, 5.691], [1.52, 6.485, 5.602], [8.101, 0.973, 6.104], [7.564, 9.33, 15.105], [0.799, 6.933, 13.304], [7.299, 9.513, 11.168], [6.535, 3.276, 14.332], [3.565, 8.89, 8.121], [4.25, 2.17, 6.209], [3.48, 10.397, 12.437], [7.376, 1.851, 10.188], [6.799, 5.067, 22.716], [9.865, 7.152, 18.987], [4.087, 5.304, 22.816], [2.399, 3.18, 17.643], [2.039, 6.656, 19.757], [7.45, 3.999, 16.728], [0.938, 6.086, 14.636], [4.204, 1.401, 22.856], [8.111, -0.048, 22.858], [9.508, 5.193, 17.227], [5.928, 1.53, 17.114], [6.05, 8.473, 18.509], [4.808, 10.198, 14.959], [6.868, 6.994, 22.03], [1.305, 3.26, 21.247], [5.165, 7.017, 23.249], [10.385, 3.184, 22.835], [2.575, 1.066, 18.004], [4.355, 3.638, 18.161], [2.756, 8.217, 18.852], [10.086, 9.722, 16.045], [8.842, 5.018, 19.153], [8.086, 1.209, 20.542], [5.439, 5.329, 16.632], [9.461, 8.775, 22.651], [4.569, 7.102, 18.944], [0.754, 0.29, 17.3], [6.192, 7.717, 16.661], [7.848, 1.266, 18.468], [7.928, 7.752, 23.423], [8.214, 5.877, 20.885], [9.077, 4.804, 22.41], [5.594, 1.651, 21.423], [4.088, 0.584, 16.702], [2.618, 1.811, 21.774], [4.797, 5.091, 21.001], [6.553, -0.22, 19.256], [2.233, 4.717, 22.253], [2.882, 10.193, 23.015], [8.386, 8.708, 20.941], [6.289, 3.573, 21.268], [9.007, 3.032, 18.569], [3.203, 9.221, 20.664], [1.877, 3.584, 19.433], [10.16, 6.464, 22.896], [4.077, 8.631, 22.485], [5.686, 8.371, 14.888], [5.284, 5.259, 18.726], [4.534, 3.352, 23.33], [5.395, 10.212, 22.976], [7.922, 2.991, 22.314], [0.566, 2.275, 16.789], [8.465, 1.573, 16.471], [7.481, 6.007, 16.446], [3.705, 2.493, 15.926], [9.288, 1.496, 22.193], [9.162, 3.778, 14.728], [0.109, 0.046, 22.803], [7.185, 6.296, 18.472], [5.54, 3.352, 16.19], [6.731, -0.189, 21.35], [0.605, 6.394, 16.588], [6.835, 3.993, 19.47], [2.78, 7.044, 22.711], [1.59, -0.085, 21.282], [4.382, 9.414, 17.882], [1.197, 6.522, 21.504], [5.702, 8.465, 21.082], [0.291, 1.481, 20.763], [10.326, 4.772, 20.724], [0.739, 8.491, 21.619], [0.99, 9.53, 19.206], [0.04, 9.224, 11.858], [9.698, 7.292, 13.062], [6.989, 6.7, 14.363], [1.586, 8.352, 13.371], [3.685, 7.919, 15.34], [9.568, 8.843, 19.263], [7.97, 7.314, 9.367], [1.637, 7.911, 17.226], [9.555, 0.239, 18.491], [8.502, -0.041, 11.749], [2.275, -0.198, 15.754], [7.096, 0.939, 14.673], [2.95, 9.203, 14.462], [8.007, 6.708, 12.878], [1.768, 4.844, 16.797], [8.169, 8.882, 17.768], [1.613, 3.686, 14.425], [9.281, 3.118, 16.594]]}, "run_times": ["melt and quench of 2 cells with the learned potential PET-MAD, 64 runs (162 atoms): 1,758 to 5,861 s each on 4 vCPUs (AMD EPYC, Intel Xeon).", "r²SCAN relaxation, 127 runs (162 atoms): 90 to 885 s each on 16 vCPUs (AMD EPYC, Intel Xeon).", "HSE06 single point, 4 runs (162 atoms): 445 to 780 s each on 16 vCPUs (AMD EPYC, Intel Xeon)."]}